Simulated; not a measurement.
{"formula": "HfZrNb4", "space_group": "F-43m", "property": "magnetic ground state among collinear orders", "method": {"name": "r²SCAN", "program": "dft", "known_error": "On metals with no moment on V to Ni or in an f shell in our tests, it told rightly whether a magnet has a net moment or is an antiferromagnet in 4 of 7, gave moments to 7 of 18 that have no magnetic order, and made weak magnets' moments several times too large. Its competing phases and elements may have used any of our builds. Put on one zero, their energies agreed within 0.13 meV per atom in nine of ten, but about one magnetic run in fifty ended in another state."}, "notes": ["The moments are spins alone, and a site's is that within a sphere whose radius is about 0.4 of its atom's shortest bond.", "The values with spin–orbit coupling rest on a further run, with no atom moved and the spins started along c. All the others leave it out."], "caution": "Some of these results are doubtful; see the notes after them.", "structure": {"cell": {"a": 7.827}, "sites": [["Hf", "4a", 0, 0, 0], ["Zr", "4c", 0.25, 0.25, 0.25], ["Nb", "16e", 0.625, 0.625, 0.625]], "relaxed_in": "r²SCAN", "starting_structure": "a calculated one from the Alexandria database"}, "values": {"magnetic_order": "ferromagnetic", "kind_of_order_is_decided_in_this_method": false, "net_moment_μB_per_formula_unit": 0.85, "magnetisation_T": 0.082, "site_moments_μB": {"Hf": 0.13, "Zr": 0.19, "Nb": 0.03}, "spin_polarisation_at_fermi_level_percent": -21, "with_spin_orbit": {"sizes_of_spin_moments_μB": {"Zr": 0.19}, "net_spin_moment_μB_per_formula_unit": 0.9}, "without_it_on_the_same_k_points": {"sizes_of_spin_moments_μB": {"Zr": 0.2}, "net_spin_moment_μB_per_formula_unit": 0.95}, "list_of_orders": [{"order": "parallel spins", "energy_meV_per_magnetic_atom": 0}, {"order": "no moments", "energy_meV_per_magnetic_atom": 2.8}]}, "ground_state": {"method": "r²SCAN", "program": "dft", "energy_above_hull_meV_per_atom": 63}, "notes_on_the_results": {"notes": ["By their coarse meshes of k-points, the list's energies can be several meV off.", "The polarisation is averaged over about 0.1 eV, and is negative since it favours the minority spin.", "The magnetic order is undecided, since the lowest states are too close to rank with confidence. One of them has no moments, and the values are for another. DFT often gives a metal weak moments that the real one lacks, so this one's may not be real.", "This is the lowest state found from five collinear starts. The list's distances and energies, per Hf or Zr atom, are from rougher runs with fewer k-points, on the structure relaxed from parallel spins. With the full k-points, and relaxed only where that promised a gain, the best other state lies 2.7 meV per Hf or Zr atom higher."]}}